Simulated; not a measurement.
{"formula": "Li3SbO4", "space_group": "P2/c", "property": "point defect", "of": {"defect": "Mg on Li's site", "site": ["Li", "2e", 0, 0.0709, 0.25]}, "method": {"name": "r²SCAN supercell at one k-point, searched from several starting structures in PBEsol, corrected for its size, and set against HSE06's band edges", "program": "VASP 6.6.1, with our DFT code for the band edges and the permittivity, and pydefect 0.10.1 for the correction"}, "notes": ["The remaining notes are on the crystal's structure and ground state.", "The gap in r²SCAN is typically 20 to 30% too narrow, by our tests."], "caution": "Some of these results are doubtful; see the notes after them.", "values": {"host_band_gap_eV": 5.15, "stable_charges": null, "transition_levels": [{"charges": "+1/0", "above_valence_band_eV": null, "below_conduction_band_eV": null}, {"charges": "0/-1", "above_valence_band_eV": null, "below_conduction_band_eV": null}], "formation_energy_with_fermi_level_at_valence_band_top_eV": {"+1": -2.9, "0": null, "-1": 6.27}, "formation_energy_with_fermi_level_in_mid_gap_eV": -0.32, "growth_for_these_energies": {"favours_the_defect": "most", "chemical_potentials_from_elements_at_0_K_eV": {"Mg": -3.69, "Li": -2.17}, "in_equilibrium_with": ["elemental Sb", "solid MgSb₂O₄ from the Materials Project", "solid Li₃Mg₂SbO₆ from our own calculations"]}, "unpaired_electrons": {"+1": 0, "0": 1, "-1": 0}}, "structure": {"cell": {"a": 5.113, "b": 6.079, "c": 5.113, "beta": 108.54}, "sites": [["Li", "2e", 0, 0.0709, 0.25], ["Li", "2e", 0, 0.6469, 0.25], ["Li", "2f", 0.5, 0.8891, 0.25], ["Sb", "2f", 0.5, 0.3555, 0.25], ["O", "4g", 0.255, 0.1386, 0.0227], ["O", "4g", 0.2762, 0.3977, 0.5061]], "relaxed_in": "r²SCAN", "starting_structure": "a measured one from the Crystallography Open Database"}, "ground_state": {"method": "r²SCAN", "program": "our DFT code", "energy_above_hull_meV_per_atom": 0, "magnetic_order": "none"}, "notes_on_the_results": {"notes": ["Charges from +1 to −1 were calculated, in a supercell of 96 atoms whose images lie 9.9 Å apart. There, at one mean-value k-point, away from Γ, VASP relaxed 13 defect structures with PBEsol, and then, with r²SCAN, the best at each charge that the defect held. A relaxation stops, often at its first step in the second functional, once it is predicted to gain under 4 meV more in the first or 8 meV in the second, and that gain is counted. One that runs out of steps may have up to 50 meV left. The size correction (after Kumagai and Oba) uses a static permittivity of 11.6 to 14.1 by axis. Of three sites it is on the one that is lowest at a charge of +1, by 0.03 and 0.05 eV in PBEsol. Its other charges were started only there, and on another site its levels may differ.", "Aligned by the mean electrostatic potential, HSE06's valence-band top lies 0.82 eV below r²SCAN's, and its conduction-band bottom 0.29 eV above r²SCAN's, whose gap is 4.03 eV with the supercell's settings. These values leave out spin–orbit coupling, which hardly changes the ground state's gap. Unless it is said below, a deep level stays put while those edges move, so its depth changes by that edge's shift.", "The charges' crossing (+1/−1) lies 4.58 eV above the valence-band top.", "At a charge of +1, it has 6 O at 2.01 to 2.40 Å, where Li had 6 O at 2.03 to 2.55 Å. At a charge of −1, it has 6 O at 1.98 to 2.40 Å, where Li had 5 O at 2.03 to 2.55 Å. At a charge of 0 the defect has the localised electron. 31% of its orbital is on one Sb, with 60% in all on six O nearby. The Sb's 6 bonds to O, of 1.93 to 2.04 Å, lengthen by between 0.06 and 0.23 Å.", "The following capture's numbers are only for information, and aren't settled, since the energy of one of its two charges isn't. At a charge of 0 the defect can capture a hole from the valence-band top, which frees 4.36 eV. The atoms then move, by 1.7 amu^½ Å in mass-weighted distance, and give 1.69 eV to phonons, so the emission peaks at 2.67 eV. Of that relaxation, 0.42 eV is the correction for the cell's size, mostly for the ions' polarisation beyond it. The motion and its forces are only those within the cell. By the forces that set off that motion, the phonons' mean energy is 68 meV, and so the Huang–Rhys factor is 25. That makes the band 0.80 eV wide at half its height in the cold, and 0.86 eV at 300 K. The two states' parabolas cross 1.1 eV up, which is the classical barrier to capture without light. Any error in HSE06's gap passes into these energies.", "At a charge of −1 the extra electrons spread widely from each of the search's usual starting structures that settled in PBEsol, whose conduction band lies too low. So four distorted starting structures were relaxed again at a k-point where that band lies 0.40 eV higher. The lowest structure that kept those electrons localised was relaxed in r²SCAN at the usual k-point, and kept them there too.", "At a charge of 0 the electron is loosely trapped. In our tests such ones came out up to 1.1 eV deeper than in HSE06, so that charge's energy and levels aren't settled.", "These numbers aren't settled, and are only for information. The charges that came out stable are +1, 0 and −1. With the Fermi level at the valence-band top, the formation energy came out at 1.46 eV at a charge of 0. A localised carrier's energy is from an orbital of the distorted cell without it, and moves with its band edge from r²SCAN to HSE06. Counted from the valence-band top, the runs put the level (+1/0) at 4.36 eV and the level (0/−1) at 4.80 eV.", "O₂ is taken as no richer than at 1000 K and 1 bar, and all else is at 0 K. With the Fermi level less than 2.90 eV above the valence-band top its energy is below zero, so it would form until it had pushed the Fermi level back.", "Only the nearest neighbours are listed, so longer bonds may be left out. HSE06 often makes so wide a gap too narrow, by a few tenths of an eV or, in the widest, by over 2 eV, so levels may lie further from one edge or both than is given, and one just inside the true gap may be missed. The edges' error also passes into the formation energies of charged states, and of those with a shallow or localised carrier."], "on_the_method": {"known_error": "Twenty donors' levels were 0.15 eV from measured ones on average, but the seven deeper than 0.1 eV were 0.4 off and the worst 1.4; formation energies were 0.5 eV off for Schottky and Frenkel pairs, nearly all in halides, and a like calculation of neutral oxygen vacancies was 0.8 eV off."}}, "run_times": {"this_property": ["Our DFT code, r²SCAN single point (16 atoms, 60 k-points): 8 s on 4 vCPUs (Intel Xeon 6975P-C).", "Our DFT code, HSE06 single point with band energies (16 atoms, 45 k-points, bands at 2 k-points): 59 s on 16 vCPUs (Intel Xeon).", "Our DFT code, r²SCAN single point with band energies (16 atoms, 126 k-points, bands at 4 k-points): 13 s on 4 vCPUs (Intel Xeon 6975P-C).", "Our DFT code, r²SCAN DFPT Γ-point phonons, permittivity and Born charges with their ground state (16 atoms, 60 k-points, further k-points of its own for the field's response): 26 s on 16 vCPUs (AMD EPYC).", "pydefect, finite-size charge corrections, 16 runs: 2 to 4 s each on 4 vCPUs (AMD EPYC), summing to 45 s.", "Its runs, timed or not, include those on the perfect crystal, and any on an element, but not those behind its hull of competing phases."]}}